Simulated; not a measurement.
{"formula": "Sr2CoZnN", "space_group": "P4/mmm", "property": "relaxed structure and formation energy", "method": {"name": "r²SCAN", "program": "dft", "known_error": "On magnetic metals in our tests, it missed measured formation enthalpies by 0.08 eV per atom and volumes by 2% on average. Its competing phases and elements may have used any of our builds. Put on one zero, their energies agreed within 0.13 meV per atom in nine of ten, but about one magnetic run in fifty ended in another state."}, "notes": ["A learned potential took the relaxation's first steps, and DFT finished it. No distortion of lower symmetry was looked for, except any that an order of spins or orbitals brings, so the crystal may be unstable against one.", "The hull is built from a list of measured and predicted phases of these elements, in the same method. Most of those were relaxed by a learned potential and then loosely by DFT, which in a few left the potential's cell as it was.", "In our tests the cohesive energies of 22 transition metals missed by 0.4 eV per atom on average, and a compound carries its elements' errors in proportion.", "The states at the Fermi level are averaged over about 0.1 eV.", "Our list of phases has no other structure of this formula, so none was compared.", "r²SCAN can give a metal moments that are too large, or that the real one lacks, and can choose the wrong order.", "r²SCAN puts the magnetic metals Cr, Fe and Co too low in energy beside many of their compounds, so this crystal's energy above the hull may be too high."], "values": {"formation_energy_eV_per_atom": -0.373, "energy_above_hull_meV_per_atom": 89, "cohesive_energy_eV_per_atom": 3.29, "band_gap_eV": 0.0, "states_at_fermi_level_per_eV_per_atom": 0.42, "unenhanced_sommerfeld_coefficient_mJ_per_K2_per_mol_of_atoms": 0.98, "density_g_per_cm3": 4.92, "volume_Å3_per_atom": 21.17, "magnetic_order": "antiferromagnetic", "kind_of_order_is_decided_in_this_method": true, "net_moment_μB_per_formula_unit": 0.0, "dimensions_of_bonding": 3, "is_polar": false, "nearest_neighbours_Å": {"Co–N": 1.79, "Sr–N": 2.72, "Sr–Zn": 3.26}, "neighbours": {"Sr": "2 N at 2.72 Å (180° apart), 4 Co at 3.26 Å and 4 Zn at 3.26 Å", "Co": "2 N at 1.79 Å (180° apart) and 8 Sr at 3.26 Å", "Zn": "8 Sr at 3.26 Å", "N": "2 Co at 1.79 Å (180° apart) and 4 Sr at 2.72 Å [NCo₂Sr₄ octahedron]"}, "shortest_distances_of_other_pairs_Å": {"Sr–Sr": 3.57, "Co–Co": 3.57, "Zn–Zn": 3.57, "Co–Zn": 3.85}, "lowest_mixture_of_other_formulas": [{"formula": "Sr2N", "space_group": "R-3m", "share_of_atoms": 0.44, "formation_energy_eV_per_atom": -0.683, "structure_is_from": "the Materials Project"}, {"formula": "SrZn5", "space_group": "Pnma", "share_of_atoms": 0.24, "formation_energy_eV_per_atom": -0.26, "structure_is_from": "the Materials Project"}, {"formula": "Co", "share_of_atoms": 0.173}, {"formula": "Sr5Co2N4", "space_group": "P4/ncc", "share_of_atoms": 0.147, "formation_energy_eV_per_atom": -0.678, "structure_is_from": "the Materials Project"}], "energy_above_that_mixture_meV_per_atom": 89}, "structure": {"cell": {"a": 5.444, "c": 3.571}, "sites": [["Sr", "2e", 0, 0.5, 0.5], ["Co", "1a", 0, 0, 0], ["Zn", "1c", 0.5, 0.5, 0], ["N", "1b", 0, 0, 0.5]], "relaxed_in": "r²SCAN", "before_relaxation": {"source": "a calculated one from the Alexandria database", "space_group": "P4/mmm", "cell": {"a": 5.442, "c": 3.573}, "sites": [["Sr", "2e", 0, 0.5, 0.5], ["Co", "1a", 0, 0, 0], ["Zn", "1c", 0.5, 0.5, 0], ["N", "1b", 0, 0, 0.5]]}}, "notes_on_the_results": {"notes": ["The formation energy is relative to fcc Sr (ferromagnetic in r²SCAN, unlike the real metal; the moments lower that metal by about 8 meV per Sr atom), ferromagnetic fcc Co (lower in r²SCAN than its usual form), hcp Zn and N₂ molecules."]}, "run_times": {"relaxation_and_ground_state": ["The learned potential PET-OMat, first guess at the structure, which DFT may not use (5 atoms): 7 s on 4 vCPUs (AMD EPYC).", "r²SCAN single point, 12 runs: from 6 s (5 atoms, 432 k-points, light settings) to 22 s (10 atoms, 216 k-points, spin-polarised, light settings) on 4 vCPUs (AMD EPYC), summing to 2.6 min.", "r²SCAN single point, 4 runs (spin-polarised): from 9 s (20 atoms, 100 k-points, light settings) to 30 s (20 atoms, 256 k-points) on 16 vCPUs (AMD EPYC), summing to 69 s.", "r²SCAN relaxation, 5 runs (5 atoms): from 20 s to 28 s (both of those: 350 k-points, spin-polarised, 5 steps) on 4 vCPUs (AMD EPYC), summing to 1.9 min.", "r²SCAN relaxation, 3 runs (spin-polarised, 5 steps): from 11 s (10 atoms, 192 k-points) to 33 s (20 atoms, 96 k-points) on 16 vCPUs (AMD EPYC), summing to 57 s.", "r²SCAN single point with band energies (10 atoms, 512 k-points, bands at 123 k-points, spin-polarised): 23 s on 16 vCPUs (AMD EPYC).", "Together these used 58 vCPU-minutes."]}}